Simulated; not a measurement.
{"formula": "Sr2Ca2Sb2O", "space_group": "I4/mmm", "property": "spin–orbit splittings at the band edges", "method": {"name": "r²SCAN with spin–orbit coupling", "program": "dft", "known_error": "In our tests on 11 semiconductors with no atom heavier than tellurium, r²SCAN's split-off energies were typically 5% under the measured ones (in Carrier and Wei, arXiv:cond-mat/0403409), while its gaps are usually too narrow, and its spin splittings have had only one test against measurement (Sakano et al., arXiv:1205.3005)."}, "notes": ["The bands, and so the gap, were made self-consistent with spin–orbit coupling, with no atom moved.", "The crystal has an inversion, which with time reversal keeps every level twofold, so no band's spins are split.", "Coordinates of k are in the reciprocal axes of the conventional cell.", "The remaining notes are on the crystal's structure and ground state.", "Without spin–orbit coupling, a narrow gap in r²SCAN+rVV10 of a compound of Sb, Te, Hg or Tl can be too wide as well as too narrow.", "With spin–orbit coupling a gap in r²SCAN+rVV10 is usually too narrow, so it needn't be nearer the real one than the gap without."], "values": {"r²SCAN_gap_without_the_coupling_eV": 1.19, "r²SCAN_gap_with_the_coupling_eV": 1.01, "valence_top_at": "Γ", "conduction_bottom_at": "zone-boundary point k = (0, 0, 1)", "valence_spin_splitting_meV": 0, "valence_spin_splitting_coefficient_α_eV_Å": 0, "conduction_spin_splitting_meV": 0, "conduction_spin_splitting_coefficient_α_eV_Å": 0}, "structure": {"cell": {"a": 4.767, "c": 16.871}, "sites": [["Sr", "4e", 0, 0, 0.1654], ["Ca", "4c", 0, 0.5, 0], ["Sb", "4e", 0, 0, 0.3664], ["O", "2a", 0, 0, 0]], "relaxed_in": "r²SCAN+rVV10", "starting_structure": "a calculated one, made by putting other elements into a structure from the Materials Project or the Crystallography Open Database and relaxing it with the learned potential PET-OMat"}, "ground_state": {"method": "r²SCAN+rVV10", "program": "dft", "energy_above_hull_meV_per_atom": 0, "magnetic_order": "none"}, "notes_on_the_results": {"notes": ["Without the coupling, the valence edge at Γ has three levels within 109 meV. With it, the second pair of levels there lies 77 meV lower than the first, and the third 600 meV lower. The closest fit to one threefold level has a split-off energy of 555 meV. That doesn't count as a value, since without the coupling another level lies 572 meV lower, and the coupling here may be strong enough to mingle the two.", "Without the coupling, the conduction edge isn't a threefold level that lies clear of the other bands, so it gets no split-off energy."]}, "run_times": {"this_property": ["r²SCAN single point, 2 runs (7 atoms): 5 s (75 k-points) and 9 s (243 k-points) on 4 vCPUs (AMD EPYC).", "r²SCAN single point with band energies, 2 runs (7 atoms, 75 k-points): 7 s (bands at 6 k-points) and 10 s (bands at 39 k-points) on 4 vCPUs (AMD EPYC).", "r²SCAN+SOC single point with band energies (7 atoms, 75 k-points, with a search for the band edges over many further k-points): 8 s on 16 vCPUs (AMD EPYC).", "Together these used 4.2 vCPU-minutes."]}}